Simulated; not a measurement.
{"formula": "Co3FeN4", "space_group": "I-42m", "property": "relaxed structure and formation energy", "method": {"name": "r²SCAN", "program": "dft", "known_error": "On magnetic metals in our tests, it missed measured formation enthalpies by 0.08 eV per atom and volumes by 2% on average. Its competing phases and elements may have used any of our builds. Put on one zero, their energies agreed within 0.13 meV per atom in nine of ten, but about one magnetic run in fifty ended in another state."}, "notes": ["A learned potential took the relaxation's first steps, and DFT finished it. No distortion of lower symmetry was looked for, except any that an order of spins or orbitals brings, so the crystal may be unstable against one.", "The hull is built from a list of measured and predicted phases of these elements, in the same method. Most of those were relaxed by a learned potential and then loosely by DFT, which in a few left the potential's cell as it was.", "In our tests the cohesive energies of 22 transition metals missed by 0.4 eV per atom on average, and a compound carries its elements' errors in proportion.", "The states at the Fermi level are averaged over about 0.1 eV.", "A label such as Co1 counts that element's sites, in the structure's order.", "Our list of phases has no other structure of this formula, so none was compared.", "r²SCAN can give a metal moments that are too large, or that the real one lacks, and can choose the wrong order.", "r²SCAN puts the magnetic metals Cr, Fe and Co too low in energy beside many of their compounds, so this crystal's energy above the hull may be too high."], "caution": "Some of these results are doubtful; see the notes after them.", "structure": {"cell": {"a": 4.225, "c": 8.534}, "sites": [["Co", "2a", 0, 0, 0], ["Co", "4d", 0, 0.5, 0.25], ["Fe", "2b", 0, 0, 0.5], ["N", "8i", 0.2443, 0.2443, 0.3787]], "relaxed_in": "r²SCAN", "before_relaxation": {"source": "a calculated one from the Alexandria database", "space_group": "I-42m", "cell": {"a": 4.244, "c": 8.521}, "sites": [["Co", "2a", 0, 0, 0], ["Co", "4d", 0, 0.5, 0.25], ["Fe", "2b", 0, 0, 0.5], ["N", "8i", 0.2462, 0.2462, 0.377]]}}, "values": {"formation_energy_eV_per_atom": 0.066, "energy_above_hull_meV_per_atom": 129, "cohesive_energy_eV_per_atom": 4.68, "band_gap_eV": 0.0, "states_at_fermi_level_per_eV_per_atom": 0.48, "unenhanced_sommerfeld_coefficient_mJ_per_K2_per_mol_of_atoms": 1.13, "density_g_per_cm3": 6.29, "volume_Å3_per_atom": 9.52, "magnetic_order": "ferrimagnetic", "kind_of_order_is_decided_in_this_method": false, "net_moment_μB_per_formula_unit": 1.3, "dimensions_of_bonding": 3, "is_polar": false, "nearest_neighbours_Å": {"Fe–N": 1.79, "Co–N": 1.85}, "neighbours": {"Co1": "4 N at 1.85 Å [CoN₄ tetrahedron]", "Co2": "4 N at 1.85 Å [CoN₄ tetrahedron]", "Fe": "4 N at 1.79 Å [FeN₄ tetrahedron]", "N": "1 Fe at 1.79 Å and 3 Co at 1.85 Å"}, "shortest_distances_of_other_pairs_Å": {"Co–Co": 2.99, "Co–Fe": 2.99}, "lowest_mixture_of_other_formulas": [{"formula": "N2", "space_group": "Pa-3", "share_of_atoms": 0.5, "formation_energy_eV_per_atom": -0.016, "structure_is_from": "the Materials Project"}, {"formula": "Fe3Co4", "space_group": "I4/mmm", "share_of_atoms": 0.292, "formation_energy_eV_per_atom": -0.189, "structure_is_from": "Alexandria"}, {"formula": "Co", "share_of_atoms": 0.208}], "energy_above_that_mixture_meV_per_atom": 129}, "notes_on_the_results": {"notes": ["Through its 4 N, each Co shares corners with 8 Co (Co–N–Co 107 to 108°) and 4 Fe. Through its 4 N, Fe shares corners with 12 Co.", "The formation energy is relative to ferromagnetic fcc Co (lower in r²SCAN than its usual form), ferromagnetic bcc Fe and N₂ molecules.", "The magnetic order is undecided, since the lowest states are too close to rank with confidence."]}, "run_times": {"relaxation_and_ground_state": ["The learned potential PET-OMat, first guess at the structure, which DFT may not use (8 atoms): 11 s on 4 vCPUs (AMD EPYC).", "r²SCAN single point, 2 runs (8 atoms, spin-polarised): 21 s (128 k-points) and 2.7 min (400 k-points, light settings) on 4 vCPUs (AMD EPYC).", "r²SCAN relaxation, 7 runs (spin-polarised): from 13 s (8 atoms, 432 k-points, 7 steps) to 56 s (16 atoms, 576 k-points, 9 steps) on 16 vCPUs, summing to 3.0 min.", "r²SCAN single point, 14 runs (8 atoms): from 5 s (432 k-points, light settings) to 32 s (1,152 k-points, spin-polarised) on 4 vCPUs (AMD EPYC), summing to 4.2 min.", "r²SCAN single point, 8 runs (16 atoms, spin-polarised): from 11 s (216 k-points, light settings) to 27 s (576 k-points) on 16 vCPUs, summing to 1.9 min.", "r²SCAN single point with band energies (8 atoms, 1,152 k-points, bands at 278 k-points, spin-polarised): 18 s on 16 vCPUs (AMD EPYC).", "Together these used 1.9 vCPU-hours."]}}